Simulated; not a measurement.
{"formula": "Cu8ZnAl4", "space_group": "Pmm2", "property": "relaxed structure and formation energy", "method": {"name": "r²SCAN", "program": "dft", "known_error": "On alloys and other crystals with few anions or none in our tests, it missed measured formation enthalpies by 0.05 eV per atom and volumes by 1.5% on average. Its competing phases and elements may have used any of our builds. Put on one zero, their energies agreed within 0.13 meV per atom in nine of ten, but about one magnetic run in fifty ended in another state."}, "notes": ["The hull is built from a list of measured and predicted phases of these elements, in the same method. Most of those were relaxed by a learned potential and then loosely by DFT, which in a few left the potential's cell as it was.", "In our tests the cohesive energies of 22 transition metals missed by 0.4 eV per atom on average, and a compound carries its elements' errors in proportion.", "The states at the Fermi level are averaged over about 0.1 eV.", "A label such as Cu1 counts that element's sites, in the structure's order.", "The formation energy is relative to fcc Cu, hcp Zn and fcc Al.", "Our list of phases has no other structure of this formula, so none was compared."], "structure": {"cell": {"a": 2.822, "b": 4.084, "c": 14.616}, "sites": [["Cu", "1a", 0, 0, 0], ["Cu", "1a", 0, 0, 0.2884], ["Cu", "1b", 0, 0.5, 0.1057], ["Cu", "1b", 0, 0.5, 0.706], ["Cu", "1c", 0.5, 0, 0.428], ["Cu", "1c", 0.5, 0, 0.7024], ["Cu", "1d", 0.5, 0.5, 0.255], ["Cu", "1d", 0.5, 0.5, 0.5566], ["Zn", "1a", 0, 0, 0.8373], ["Al", "1a", 0, 0, 0.5674], ["Al", "1b", 0, 0.5, 0.4047], ["Al", "1c", 0.5, 0, 0.1447], ["Al", "1d", 0.5, 0.5, 0.9521]], "relaxed_in": "r²SCAN", "before_relaxation": {"source": "a calculated one from the Alexandria database", "space_group": "Pmm2", "cell": {"a": 2.854, "b": 4.124, "c": 14.828}, "sites": [["Cu", "1a", 0, 0, 0], ["Cu", "1a", 0, 0, 0.2885], ["Cu", "1b", 0, 0.5, 0.1046], ["Cu", "1b", 0, 0.5, 0.7048], ["Cu", "1c", 0.5, 0, 0.4289], ["Cu", "1c", 0.5, 0, 0.7024], ["Cu", "1d", 0.5, 0.5, 0.2529], ["Cu", "1d", 0.5, 0.5, 0.5536], ["Zn", "1a", 0, 0, 0.8376], ["Al", "1a", 0, 0, 0.568], ["Al", "1b", 0, 0.5, 0.4018], ["Al", "1c", 0.5, 0, 0.145], ["Al", "1d", 0.5, 0.5, 0.9501]]}}, "values": {"formation_energy_eV_per_atom": -0.122, "energy_above_hull_meV_per_atom": 97, "cohesive_energy_eV_per_atom": 3.74, "band_gap_eV": 0.0, "states_at_fermi_level_per_eV_per_atom": 0.23, "unenhanced_sommerfeld_coefficient_mJ_per_K2_per_mol_of_atoms": 0.54, "density_g_per_cm3": 6.72, "volume_Å3_per_atom": 12.96, "magnetic_order": "none", "dimensions_of_bonding": 3, "is_polar": true, "nearest_neighbours_Å": {"Cu–Zn": 2.38, "Cu–Al": 2.43, "Cu–Cu": 2.48}, "neighbours": {"Cu1": "1 Zn at 2.38 Å, 6 Al (2 at 2.54 and 4 at 2.58 Å) and 4 Cu (2 at 2.56 and 2 at 2.82 Å)", "Cu2": "8 Cu (2 at 2.48, 4 at 2.53 and 2 at 2.82 Å) and 4 Al (2 at 2.53 and 2 at 2.66 Å) [anticuboctahedron]", "Cu3": "6 Al (4 at 2.55 and 2 at 2.65 Å) and 6 Cu (2 at 2.56, 2 at 2.60 and 2 at 2.82 Å) [anticuboctahedron]", "Cu4": "8 Cu (4 at 2.48, 2 at 2.60 and 2 at 2.82 Å), 2 Zn at 2.80 Å and 2 Al at 2.88 Å", "Cu5": "6 Al (2 at 2.48 and 4 at 2.51 Å) and 6 Cu (2 at 2.48, 2 at 2.78 and 2 at 2.82 Å) [distorted anticuboctahedron]", "Cu6": "2 Zn at 2.42 Å, 2 Al at 2.43 Å and 6 Cu (4 at 2.48 and 2 at 2.82 Å)", "Cu7": "8 Cu (4 at 2.53, 2 at 2.60 and 2 at 2.82 Å) and 4 Al at 2.60 Å [anticuboctahedron]", "Cu8": "6 Al (4 at 2.49 and 2 at 2.63 Å) and 6 Cu (2 at 2.60, 2 at 2.78 and 2 at 2.82 Å)", "Zn": "5 Cu (1 at 2.38, 2 at 2.42 and 2 at 2.80 Å), 2 Zn at 2.82 Å and 4 Al at 3.00 Å", "Al1": "10 Cu (8 at 2.43 to 2.49 and 2 at 2.88 Å) and 2 Al at 2.82 Å", "Al2": "10 Cu at 2.51 to 2.66 Å and 2 Al at 2.82 Å", "Al3": "10 Cu at 2.53 to 2.60 Å and 2 Al at 2.82 Å [anticuboctahedron]", "Al4": "6 Cu (4 at 2.58 and 2 at 2.65 Å), 2 Al at 2.82 Å and 4 Zn at 3.00 Å"}, "lowest_mixture_of_other_formulas": [{"formula": "Cu9Al4", "space_group": "P-43m", "share_of_atoms": 0.675, "formation_energy_eV_per_atom": -0.23, "structure_is_from": "the Materials Project"}, {"formula": "CuAl", "space_group": "C2/m", "share_of_atoms": 0.2, "formation_energy_eV_per_atom": -0.238, "structure_is_from": "the Materials Project"}, {"formula": "Cu5Zn8", "space_group": "I-43m", "share_of_atoms": 0.125, "formation_energy_eV_per_atom": -0.126, "structure_is_from": "the Materials Project"}], "energy_above_that_mixture_meV_per_atom": 97}, "notes_on_the_results": {"notes": ["DFT reaches this structure both by itself and after a learned potential has taken the relaxation's first steps. No distortion of lower symmetry was looked for, except any that an order of spins or orbitals brings, so the crystal may be unstable against one.", "No lower state came from starting with parallel spins."]}, "run_times": {"relaxation_and_ground_state": ["The learned potential PET-MAD, first guess at the structure, which DFT may not use (13 atoms): 10 s on 4 vCPUs (AMD EPYC).", "r²SCAN single point, 5 runs (13 atoms): from 12 s (48 k-points, spin-polarised) to 45 s (196 k-points, spin-polarised, light settings) on 4 vCPUs, summing to 2.0 min.", "r²SCAN single point (13 atoms, 540 k-points): 22 s on 16 vCPUs (Intel Xeon).", "r²SCAN relaxation, 2 runs (13 atoms): 36 s (220 k-points, 8 steps) and 39 s (540 k-points, 6 steps) on 16 vCPUs (Intel Xeon).", "r²SCAN relaxation (13 atoms, 80 k-points, 5 steps): 17 s on 4 vCPUs (AMD EPYC).", "r²SCAN single point with band energies (13 atoms, 252 k-points, bands at 254 k-points): 31 s on 16 vCPUs (Intel Xeon).", "Together these used 44 vCPU-minutes."]}}